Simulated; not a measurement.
{"formula": "Pt11Ga5", "space_group": "P2/m", "property": "relaxed structure and formation energy", "method": {"name": "r²SCAN", "program": "our DFT code", "known_error": "On alloys and other crystals with few anions or none in our tests, it missed measured formation enthalpies by 0.05 eV per atom and volumes by 1.5% on average. Its competing phases and elements may have used any of our builds. Put on one zero, their energies agreed within 0.13 meV per atom in nine of ten, but about one magnetic run in fifty ended in another state."}, "notes": ["A learned potential took the relaxation's first steps, and DFT finished it. No distortion of lower symmetry was looked for, except any that an order of spins or orbitals brings, so the crystal may be unstable against one.", "The values with spin–orbit coupling rest on a further run, with no atom moved. All the others leave it out. In our tests on six compounds, our DFT code and VASP differed by 0.01 eV per atom on average in the coupling's effect on the formation energy.", "The hull is built from a list of measured and predicted phases of these elements, in the same method. Most of those were relaxed by a learned potential and then loosely by DFT, which in a few left the potential's cell as it was.", "In our tests the cohesive energies of 22 transition metals missed by 0.4 eV per atom on average, and a compound carries its elements' errors in proportion.", "The states at the Fermi level are averaged over about 0.1 eV.", "A label such as Pt1 counts that element's sites, in the structure's order.", "The formation energy is relative to fcc Pt and α-Ga.", "Our list of phases has no other structure of this formula, so none was compared."], "structure": {"cell": {"a": 5.52, "b": 3.915, "c": 11.048, "beta": 92.12}, "sites": [["Pt", "1a", 0, 0, 0], ["Pt", "1c", 0, 0, 0.5], ["Pt", "1d", 0.5, 0, 0], ["Pt", "2m", 0.0399, 0, 0.2474], ["Pt", "2m", 0.4658, 0, 0.733], ["Pt", "2n", 0.2524, 0.5, 0.8739], ["Pt", "2n", 0.2875, 0.5, 0.3966], ["Ga", "1g", 0.5, 0, 0.5], ["Ga", "2n", 0.1945, 0.5, 0.6396], ["Ga", "2n", 0.2609, 0.5, 0.1232]], "relaxed_in": "r²SCAN", "before_relaxation": {"source": "a guess, made by putting other elements into another crystal's structure, and relaxing or resizing it with learned potentials", "space_group": "P2/m", "cell": {"a": 5.517, "b": 3.93, "c": 11.041, "beta": 91.93}, "sites": [["Pt", "1a", 0, 0, 0], ["Pt", "1c", 0, 0, 0.5], ["Pt", "1d", 0.5, 0, 0], ["Pt", "2m", 0.0484, 0, 0.2459], ["Pt", "2m", 0.4567, 0, 0.7314], ["Pt", "2n", 0.2476, 0.5, 0.873], ["Pt", "2n", 0.2893, 0.5, 0.3962], ["Ga", "1g", 0.5, 0, 0.5], ["Ga", "2n", 0.1922, 0.5, 0.6394], ["Ga", "2n", 0.2658, 0.5, 0.1221]]}}, "values": {"formation_energy_eV_per_atom": -0.542, "energy_above_hull_meV_per_atom": 10, "cohesive_energy_eV_per_atom": 5.33, "band_gap_eV": 0.0, "states_at_fermi_level_per_eV_per_atom": 0.39, "unenhanced_sommerfeld_coefficient_mJ_per_K2_per_mol_of_atoms": 0.91, "density_g_per_cm3": 17.36, "volume_Å3_per_atom": 14.91, "magnetic_order": "none", "formation_energy_with_spin_orbit_eV_per_atom": -0.508, "band_gap_with_spin_orbit_eV": 0.0, "states_at_fermi_level_with_spin_orbit_per_eV_per_atom": 0.32, "dimensions_of_bonding": 3, "is_polar": false, "nearest_neighbours_Å": {"Pt–Ga": 2.53, "Pt–Pt": 2.73}, "neighbours": {"Pt1 and Pt3": "8 Pt at 2.73 to 2.95 Å and 4 Ga at 2.75 to 2.76 Å [cuboctahedron]", "Pt2 and Pt7": "6 Ga at 2.53 to 3.02 Å and 6 Pt at 2.79 to 2.87 Å", "Pt4 and Pt6": "4 Ga at 2.60 to 2.83 Å and 8 Pt at 2.73 to 2.87 Å [cuboctahedron]", "Pt5": "5 Ga (1 at 2.59, 2 at 2.65 and 2 at 2.91 Å) and 7 Pt at 2.73 to 2.95 Å [cuboctahedron]", "Ga1": "8 Pt (4 at 2.53, 2 at 2.59 and 2 at 2.76 Å) and 4 Ga at 3.04 Å [distorted cuboctahedron]", "Ga2": "10 Pt at 2.60 to 2.90 Å and 2 Ga at 3.04 Å [cuboctahedron]", "Ga3": "12 Pt at 2.69 to 3.02 Å [cuboctahedron]"}, "lowest_mixture_of_other_formulas": [{"formula": "Pt2Ga", "space_group": "Pnma", "share_of_atoms": 0.75, "formation_energy_eV_per_atom": -0.576, "structure_is_by_analogy": true}, {"formula": "Pt3Ga", "space_group": "P4/mbm", "share_of_atoms": 0.25, "formation_energy_eV_per_atom": -0.48, "structure_is_from": "the Materials Project"}], "energy_above_that_mixture_meV_per_atom": 10}, "notes_on_the_results": {"notes": ["The relaxed crystal is itself among the listed phases, one built by analogy with a form of Pt₁₁In₅.", "No lower state came from starting with parallel spins."]}, "run_times": {"relaxation_and_ground_state": ["The learned potential PET-MAD, first guess at the structure, which DFT may not use (16 atoms): 10 s on 4 vCPUs (AMD EPYC).", "Our DFT code, r²SCAN single point, 2 runs (16 atoms): 13 s (40 k-points, spin-polarised) and 34 s (140 k-points, light settings) on 4 vCPUs.", "Our DFT code, r²SCAN single point, 3 runs (16 atoms): from 18 s (378 k-points) to 24 s (140 k-points, spin-polarised, light settings) on 16 vCPUs (Intel Xeon), summing to 64 s.", "Our DFT code, r²SCAN relaxation (16 atoms, 168 k-points, 5 steps): 22 s on 16 vCPUs (Intel Xeon).", "Our DFT code, r²SCAN single point with band energies (16 atoms, 180 k-points, bands at 263 k-points): 31 s on 16 vCPUs (Intel Xeon).", "Our DFT code, r²SCAN single point with density of states (16 atoms, 96 k-points, 768-point k-mesh for the density of states): 27 s on 16 vCPUs (Intel Xeon).", "Our DFT code, r²SCAN+SOC single point with density of states (16 atoms, 96 k-points, 768-point k-mesh for the density of states): 57 s on 16 vCPUs (AMD EPYC).", "Together these used 57 vCPU-minutes."]}}